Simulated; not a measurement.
{"formula": "CsNiP3O9", "space_group": "R3", "property": "effective masses", "method": {"name": "r²SCAN+U without spin–orbit coupling or phonons, as the bare bands' conductivity masses, averaged over each edge's carriers at 300 K", "program": "The DFT code and BoltzTraP2 26.3.1"}, "notes": ["A carrier's mass is the harmonic mean over directions.", "The distance to the next band is the least at one k-point, among the states within 0.1 eV of the edge.", "The moments are held in their order, which a real crystal may have lost at 300 K. Another order, even of nearly the same energy, can halve or double a heavy mass.", "These masses can depend strongly on the U, and with the same U two codes differed by a quarter in one of our tests. Real carriers in such a crystal may hop as small polarons, which are left out.", "The remaining notes are on the crystal's structure and ground state.", "In our tests on oxides of divalent Mn or Ni, the gap in r²SCAN with a U was mostly too narrow, by up to 1.8 eV.", "r²SCAN+U can choose the wrong magnetic order, or give one to a crystal that really has none."], "caution": "Some of these results are doubtful; see the notes after them.", "values": {"electron_mass_mₑ": 27, "electron_masses_by_direction_mₑ": {"in the ab plane": 30, "along c": 24}, "electron_density_of_states_mass_mₑ": 16, "effective_density_of_conduction_states_at_300_K_per_cm3": 1.6e+21, "distance_to_the_next_conduction_band_of_its_spin_eV": 0.0, "hole_mass_mₑ": 17, "hole_masses_by_direction_mₑ": {"in the ab plane": 20, "along c": 14}, "hole_density_of_states_mass_mₑ": 15, "effective_density_of_valence_states_at_300_K_per_cm3": 1.4e+21, "distance_to_the_next_valence_band_of_its_spin_eV": 0.0}, "structure": {"cell": {"a": 10.252, "c": 7.43}, "sites": [["Cs", "3a", 0, 0, 0], ["Ni", "3a", 0, 0, 0.4993], ["P", "9b", 0.095, 0.7595, 0.3389], ["O", "9b", 0.0122, 0.6606, 0.5153], ["O", "9b", 0.0913, 0.9024, 0.3399], ["O", "9b", 0.1896, 0.0914, 0.6576]], "relaxed_in": "r²SCAN+U (U = 2.4 eV on Ni)", "starting_structure": "a calculated one from the Open Quantum Materials Database"}, "ground_state": {"method": "r²SCAN+U", "program": "dft", "energy_above_hull_meV_per_atom": 0, "magnetic_order": "antiferromagnetic"}, "notes_on_the_results": {"notes": ["The magnetic cell is twice as large as the crystal's primitive cell. That folds the bands, so the next band can be the same one, brought from another wavevector.", "The remaining notes are on the crystal's structure and ground state.", "The crystal's relaxation moved far from the starting structure."], "on_the_method": {"known_error": "We have no test on magnets or on bands as narrow as its electrons' and holes', whose masses depend strongly on the functional and the U, and whose real carriers often hop as small polarons."}}, "run_times": {"this_property": ["r²SCAN+U single point with band energies, 6 runs (28 atoms, 108 k-points, spin-polarised): from 19 s (bands at 20 k-points) to 5.8 min (bands at 320 k-points) on 16 vCPUs, summing to 13 min.", "BoltzTraP2, band interpolation and Boltzmann transport (28 atoms, 16 bands, 151 irreducible k-points): 6 s on 4 vCPUs (Intel Xeon).", "Together these used 3.5 vCPU-hours."]}}